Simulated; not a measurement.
{"formula": "Sc4GeTe3", "space_group": "Cmmm", "property": "phonon-limited electrical resistivity", "method": {"name": "Harmonic phonons and their coupling to the electrons by linear response in PBEsol, with spin–orbit coupling, and then the Boltzmann equation, whose result our own script scales to the converged plasma energy", "program": "dft", "known_error": "In our tests on 16 heavy metals it gave 0.6 to 1.3 times the measured resistivities, and typically 0.85 times."}, "notes": ["The mesh of phonons stands for a supercell 11 Å wide. The electrons' smearing of 0.4 eV, with which the phonons were calculated, can hide a weak charge-density wave. For the sums over the Fermi surface, the phonons and their coupling were interpolated onto a much denser mesh.", "The resistivity that is given without an axis is the inverse of the conductivity's mean over directions, the mean free path is a mean too, and the plasma energy a root mean square.", "In our tests on 19 superconductors, which were without spin–orbit coupling, λ in PBEsol missed the value inferred from experiment by a factor of 1.4 on average.", "It's in PBEsol since we don't run r²SCAN's linear response with spin–orbit coupling."], "caution": "Some of these results are doubtful; see the notes after them.", "structure": {"cell": {"a": 8.271, "b": 11.621, "c": 4.076}, "sites": [["Sc", "4g", 0.2794, 0, 0], ["Sc", "4j", 0, 0.2689, 0.5], ["Ge", "2c", 0.5, 0, 0.5], ["Te", "2d", 0, 0, 0.5], ["Te", "4e", 0.25, 0.25, 0]], "relaxed_in": "r²SCAN", "starting_structure": "a calculated one from the Alexandria database"}, "values": {"resistivity_300K_microohm_cm": 32, "resistivity_by_axis_300K_microohm_cm": {"a": 35, "b": 33, "c": 28}, "resistivity_rise_300K_percent_per_K": 0.36, "resistivity_77K_microohm_cm": 4.9, "resistivity_of_8nm_wire_along_best_of_three_axes_300K_microohm_cm": 47, "current_weighted_mean_free_path_300K_nm": 6.6, "drude_lifetime_300K_fs": 13, "electronic_thermal_conductivity_by_wiedemann_franz_300K_W_per_m_K": 23, "plasma_energy_eV": 3.4, "plasma_energy_by_axis_eV": {"a": 3.2, "b": 3.3, "c": 3.7}, "root_mean_square_fermi_speed_1e6_m_per_s": 0.46, "states_of_both_spins_at_fermi_level_per_eV_per_atom": 0.49, "electron_phonon_coupling_lambda": 0.28, "transport_electron_phonon_coupling": 0.33, "phonon_energy_below_which_half_of_the_transport_coupling_lies_meV": 17, "phonon_energy_below_which_half_of_the_resistivity_at_77K_lies_meV": 12}, "ground_state": {"method": "r²SCAN", "program": "dft", "energy_above_hull_meV_per_atom": 15, "magnetic_order": "none"}, "notes_on_the_results": {"notes": ["The values aren't for the structure given, but for the one to which it relaxes again in PBEsol without spin–orbit coupling, where its volume is 4.1% smaller.", "In μΩ cm, the resistivity is 1207 times the transport coupling, λ_tr, over the square of the plasma energy in eV, times 0.96 for how fully 300 K excites the phonons, and times 0.96 for the rest: the current favours the states that scatter least, and the bands change within kT of the Fermi level. The rise with temperature and the value at 77 K are by Ziman's formula, which at 77 K lay 10 to 80% above the full Boltzmann equation in our tests.", "The wire is a square one along b, the best of three directions at right angles, whose walls scatter every electron diffusely. Wires in other directions may differ: in our two tests on cubic metals, they gave up to 7% more in NiAl, and about twice as much in ReO₃.", "The mean free path isn't scaled to the converged plasma energy, and its convergence with the mesh for the Fermi surface wasn't checked. With an eighth of the points on the mesh for the Fermi surface, the resistivity comes out within 1%, and the wire's differs by under 1%. The full mesh's density of states is within 3% of the converged one. The phonons' own mesh wasn't refined. The phonons were calculated directly at none of the wavevectors that would double the primitive cell, so an instability there could be missed."]}, "run_times": {"this_property": ["PBEsol single point, 2 runs (8 atoms): 3 s (54 k-points) and 15 s (432 k-points) on 4 vCPUs (Intel Xeon).", "PBEsol relaxation (8 atoms, 224 k-points, 5 steps): 17 s on 4 vCPUs (Intel Xeon 6975P-C).", "PBEsol+SOC DFPT electron–phonon coupling with its ground state, Boltzmann resistivity and Eliashberg equations (8 atoms, 243 k-points, 9-point q-mesh, 4,608-point fine k- and q-mesh): 81 min on 60 vCPUs (Intel Xeon).", "Together these used 81 vCPU-hours."]}}